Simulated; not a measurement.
{"title": "Selective deposition: binding and first reactions of MoOCl₄ [tetrachlorooxomolybdenum] on TiN(111), with a full layer of O in the places of the next N, and H on one O in three", "notation": "A star marks what is bound to the surface.", "series": [{"series": "Selective deposition: MoOCl₄ [tetrachlorooxomolybdenum] on each surface", "what_changes": "the surface"}, {"series": "Selective deposition: each precursor on TiN(111), with a full layer of O in the places of the next N, and H on one O in three", "what_changes": "the precursor"}], "method": {"slab": "The slab was cut from the bulk crystal, with 7 atomic layers, of which 4 are Ti. The lowest 3 are held at the bulk's places. A held layer of O covers its back. For this record DFT relaxed all but the 48 held atoms of the slab's 112 (Ti₄₈N₃₆H₄O₂₄), in a periodic cell of 10.35 by 10.35 Å at 120° (0.93 nm²) that is 30 Å high.", "dft": "Plane-wave PAW DFT, with a cutoff of 540 eV (around which the plane waves fade out), a 3×3 mesh of k-points shifted from Γ by 0.5 and 0.5 of a step, Gaussian smearing of 0.2 eV and a dipole correction. Each gas is one molecule in a box, at the same cutoff. Structures were converged on r²SCAN+rVV10's own forces, to 0.03 eV/Å unless a doubt says otherwise, by our optimiser, in which a learned potential only chooses the next point. Each energy is then a single point with a search for lower electronic states, magnetic ones included. The values in optB88-vdW, rev-vdW-DF2 and RPBE are such single points on r²SCAN+rVV10's structures, and not those methods' own minima or saddles. RPBE has no dispersion term, so can put a state that dispersion binds, as it does a large adsorbed molecule, far too high.", "search_for_poses": "Poses of the whole molecule were proposed by the learned potential PET-MAD-S 1.6.0 and another learned potential, from 208 starts and by brief heating. DFT relaxed 6 of the lowest. The bound state is the lowest that stayed whole, of those and of the reactions' own starts, and a lower one may exist.", "search_for_reactions": "The sorts of reaction were chosen by rule, from the molecule's groups and the face's sites. Each was searched with the potential PET-MAD (PET-MAD-S 1.6, learned from r²SCAN without spin), with D3(BJ) added, from many docked starts at a few sites of each kind and from the lowest poses, by climbing from half-made bonds and by driving them. DFT followed the likeliest paths of the likeliest sorts, going by their tops and by how firmly their products are held. A product is its own path's, and a lower one may lie at another site. A saddle has a negative curvature in DFT, and was followed down on both sides. No barrier was searched for between the gas, the bound state and a path's own start. A lower path, or another reaction altogether, may exist.", "warnings": "The optimiser's points go through the program's interface for dynamics, which can warn of a trajectory's energy whenever the search jumps to an unrelated structure. A real change of electronic state at a given structure shows against its single point, and is then listed as a doubt.", "states": "All of these are r²SCAN+rVV10's, unless a key names another method. An atom's number is its place in the cell, and a bonded neighbour is any atom within about 1.3 times the sum of the covalent radii, which at a saddle can be a mere contact. Energies count from the surface before the step, with any arriving gas far away. An imaginary wavenumber is from DFT's curvature along a direction that the optimiser's model gave, so its size is a lower limit. Atoms' moments are Hirshfeld's. Where a molecule has no bound empty level, its LUMO is a state of its box. The dipole is the whole cell's, and is positive where its positive end is on top. Lists of vibrations hold the other atoms still, and so can give a smaller imaginary one. Positions are those of the molecule and the atoms that hold it, with the vacuum along +z."}, "known_errors": ["This method's transition states missed our check against measurements: r²SCAN+rVV10 put 18 of 19, mostly of small molecules on silicon and metals, lower against the gas than experiments do, and was off by 0.38 eV on average (76% of their mean size, or 3.7 decades in a rate at 250 °C), and rev-vdW-DF2 by 0.30 eV (59%). A second check judged r²SCAN+rVV10's mean errors by pass marks that we fixed beforehand. Its measurements are mostly of small molecules, and its desorptions mostly of weakly bound ones, near 200 K. The 55 free-energy barriers to desorption from metals were 22% off, mostly too high, which passes, but is no better than guessing one value for all (rev-vdW-DF2 was 30% off, mostly too low, and misses). Without Au and Ag r²SCAN+rVV10's error is 32%, which would miss. The 31 on bare oxides and graphite were 18% off, which passes (rev-vdW-DF2 was 29% off, and misses). The 20 prefactors of desorption were 1.5 decades off, mostly too high, which only just passes, but is no better than guessing one value for all. The 16 free-energy barriers to a first reaction on metals were 26% off, mostly too low, which misses (rev-vdW-DF2 was 26% off, mostly too low, and misses). The 14 free-energy barriers to a layer's decomposition on metals were 51% off, mostly too high, which misses, and is no better than guessing one value for all (rev-vdW-DF2 was 50% off, and misses). The worst was four times too high, in a perfect layer that left its fragments no free site, and 3 more layers gave no value. The 10 chances that a precursor reacts at a collision were 4.2 decades off, too high in 8, which misses, and is no better than guessing one value for all (rev-vdW-DF2 was 4.0 decades off, too high in 8, and misses). About half of those references are our estimates from the dose that saturates a face, whereas the calculation is for its best site. The 12 chances that H₂ or CH₄ reacts at a collision with a metal were 1.6 decades off, too high in 12, which passes (rev-vdW-DF2 was 1.0 decades off, too high in 10, and passes). The 43 full layers' densities were 27% off, which misses. On metals the outcome was right for 42 of 43 molecules that react on heating, and 18 of 27 that leave whole, which misses. Another 5 of its slowest cases hadn't ended. No rate was checked for a precursor of Mo, Ru or Hf, on a native oxide, or for any precursor on a layer.", "In r²SCAN+rVV10, 39 bound states moved by 0.02 eV on average (1% of the binding), and by 0.2 eV at most. The tops of 34 fastest reactions moved by 0.11 eV (11% of the barrier): four were lower by 0.1 to 0.5 eV, and three were higher, the worst by 0.8 and 1.2 eV. Once a slower reaction's top fell by 0.5 eV, which made it the fastest. Both searches share their potentials and their rules for sites, so they can miss the same path.", "Outside the rates, energies are electronic ones, extrapolated to no smearing, with no zero-point, thermal or entropy terms and no spin–orbit coupling. They hold for this slab and coverage, and the slab's size wasn't varied for this case.", "The face is one ideal slab, without steps, defects or impurities other than any that its description names, and it carries one such molecule in each cell.", "These are calculated steps on ideal slabs, and no forecast of whether or where a film grows, even where the methods agree. A rule that we built on such steps called 22 of 50 published cases of selective deposition rightly (44%), where always saying “no selectivity” gets 25.", "Our oxidised TiN ends in a closed, ordered layer, in which each O is bonded to three Ti, with no terminal OH or open Ti. In r²SCAN+rVV10 at 250 °C, eight inhibitors reacted 3 to 26 decades more slowly on it than on our amorphous TiO₂, so a real, disordered oxide on TiN may be far more reactive."], "doubts": ["The full, ordered layer is an idealised ending.", "Some of these results are doubtful; see the notes after them."], "binding": {"value": {"quantity": "adsorption energy, which is negative where it binds. With its sign turned it's the barrier to desorption, if none lies in the way of adsorption", "eV": {"r²SCAN+rVV10": -2.25, "optB88-vdW": -2.0, "rev-vdW-DF2": -1.77, "RPBE": -0.8}, "agreement": "The slab's 3 methods with dispersion agree on the sign, and span 0.48 eV, or 21% of r²SCAN+rVV10's value. RPBE, without dispersion, has the same sign as r²SCAN+rVV10."}, "held_by": "its charge, as an ion, with 3 hydrogen bonds between its Cl and the face's H", "shortest_distances_Å": {"its Cl to the face's H": 1.94}, "its_most_stretched_bond": "Mo–Cl, by 5%", "states": {"the surface alone": {"bonded_neighbours_Å": {"H86": "O85 0.96", "H97": "O96 0.96"}, "bader_charges_e": {"H86": 0.61, "H97": 0.61}, "work_function_eV": 3.53, "dipole_e_Å": 1.23}, "the free molecule": {"bonded_neighbours_Å": {"Mo113": "O114 1.65, Cl118 2.29, Cl115 2.29, Cl117 2.29, Cl116 2.29", "Cl115": "Mo113 2.29", "Cl116": "Mo113 2.29"}, "bader_charges_e": {"Mo113": 2.39, "Cl115": -0.44, "Cl116": -0.44}, "homo_lumo_gap_eV": {"r²SCAN+rVV10": 1.66}}, "the bound molecule": {"bonded_neighbours_Å": {"H86": "O85 1.01", "H97": "O96 1.00", "Mo113": "O114 1.64, Cl118 2.32, Cl117 2.37, Cl116 2.37, Cl115 2.40", "Cl115": "Mo113 2.40", "Cl116": "Mo113 2.37"}, "bader_charges_e": {"H86": 0.63, "H97": 0.64, "Mo113": 2.2, "Cl115": -0.58, "Cl116": -0.57, "sum over the atoms from the gas": -0.73}, "moments_muB": {"cell": -0.99, "H86": 0.0, "H97": 0.0, "Mo113": -0.83, "Cl115": -0.05, "Cl116": -0.04}, "work_function_eV": 6.22, "dipole_e_Å": -0.15}}, "vibrations": {"method": "r²SCAN+rVV10, harmonic, with imaginary wavenumbers written as negative", "moving_atoms": "H3Cl4MoO", "zero_point_energy_less_the_reactants_eV": -0.03, "wavenumbers_per_cm": [3064, 3021, 2849, 1070, 873, 868, 855, 851, 794, 786, 371, 343, 326, 268, 245, 229, 181, 175, 162, 141, 120, 98, 92, 67, 29, 23, 17]}, "positions_Å": "O85 -2.59 7.48 15.35; H86 -2.59 7.65 16.34; O96 -0.01 11.94 15.37; H97 -0.08 11.77 16.35; Mo113 -2.58 10.62 18.68; O114 -2.58 10.61 20.32; Cl115 -2.57 8.26 18.18; Cl116 -0.29 10.61 18.04; Cl117 -4.87 10.59 18.04; Cl118 -2.59 12.87 18.11"}, "reactions": [{"sort": "exchange of its Cl with the face's O–H", "equation": "O–H* + MoOCl₄ → O–MoOCl₃* + HCl", "reacting_bonds": {"where_the_path's_search_began": "at an O atom bonded to three Ti, with the proton of a neighbour, an OH bonded to three Ti", "bonds_to_form": ["H94–Cl116", "Mo113–O95"], "bonds_to_break": ["O93–H94"], "bonds_free_to_break_or_stay": ["Mo113–Cl116"]}, "outcome": "One saddle was found on the path.", "doubts": ["Some of these results are doubtful; see the notes after them."], "values": [{"quantity": "barrier, from the bound molecule to the highest saddle", "eV": {"optB88-vdW": 0.83, "rev-vdW-DF2": 0.86, "RPBE": 1.03}}, {"quantity": "energy of the highest saddle, from the reactants apart", "eV": {"optB88-vdW": -1.16, "rev-vdW-DF2": -0.9, "RPBE": 0.22}}, {"quantity": "reaction energy with all the products on the surface, from the reactants apart", "eV": {"r²SCAN+rVV10": -1.59, "optB88-vdW": -1.41, "rev-vdW-DF2": -1.16, "RPBE": -0.11}, "agreement": "The slab's 3 methods with dispersion agree on the sign, and span 0.43 eV, or 27% of r²SCAN+rVV10's value. RPBE, without dispersion, has the same sign as r²SCAN+rVV10."}, {"quantity": "reaction energy with the by-product in the gas, from the reactants apart", "eV": {"r²SCAN+rVV10": -1.14, "optB88-vdW": -0.93, "rev-vdW-DF2": -0.74, "RPBE": -0.09}, "agreement": "The slab's 3 methods with dispersion agree on the sign, and span 0.40 eV, or 35% of r²SCAN+rVV10's value. RPBE, without dispersion, has the same sign as r²SCAN+rVV10."}, {"quantity": "desorption energy of the by-product, which includes the surface's relaxation afterwards, with no barrier searched for", "eV": {"r²SCAN+rVV10": 0.45, "optB88-vdW": 0.48, "rev-vdW-DF2": 0.43, "RPBE": 0.02}, "agreement": "The slab's 3 methods with dispersion agree on the sign, and span 0.05 eV, or 11% of r²SCAN+rVV10's value."}], "notes": ["Where two minima follow each other on the path, the saddle between them wasn't located. They can differ in conformation or in bonding."], "states": [{"state": "the path's start", "is": "a minimum", "energy_eV": -1.91, "lengths_Å": {"H94–Cl116": 2.11, "O93–H94": 0.99, "Mo113–Cl116": 2.37}, "bonded_neighbours_Å": {"O93": "H94 0.99, Ti83 2.10, Ti82 2.11, Ti79 2.11", "H94": "O93 0.99", "O95": "Ti80 1.95, Ti83 1.95, Ti75 1.96", "Mo113": "O114 1.68, Cl117 2.27, Cl115 2.31, Cl116 2.37, Cl118 2.44", "Cl116": "Mo113 2.37"}, "bader_charges_e": {"O93": -1.33, "H94": 0.64, "O95": -1.2, "Mo113": 2.23, "Cl116": -0.57, "sum over the atoms from the gas": -0.73}, "moments_muB": {"cell": 0.95, "O93": 0.0, "H94": 0.0, "O95": 0.0, "Mo113": 0.77, "Cl116": 0.03}, "work_function_eV": 6.36, "dipole_e_Å": -0.22}, {"state": "the saddle", "is": "a saddle", "lengths_Å": {"H94–Cl116": 1.3, "Mo113–O95": 2.37, "O93–H94": 2.03, "Mo113–Cl116": 3.26}, "angles_deg": {"O93–H94–Cl116": 154, "Mo113–Cl116–H94": 85, "Cl116–Mo113–O95": 89}, "imaginary_wavenumber_per_cm": 31, "bonded_neighbours_Å": {"O93": "Ti82 1.95, Ti79 1.98, Ti83 2.00", "H94": "Cl116 1.30", "O95": "Ti83 2.06, Ti80 2.07, Ti75 2.09, Mo113 2.37", "Mo113": "O114 1.66, O95 2.37, Cl117 2.28, Cl115 2.29, Cl118 2.36", "Cl116": "H94 1.30"}, "bader_charges_e": {"O93": -1.23, "H94": 0.35, "O95": -1.3, "Mo113": 2.23, "Cl116": -0.34}, "moments_muB": {"cell": 1.0, "O93": 0.0, "H94": 0.0, "O95": 0.01, "Mo113": 0.81, "Cl116": 0.0}, "work_function_eV": 5.66, "dipole_e_Å": 0.14}, {"state": "intermediate 1", "is": "a minimum", "energy_eV": -1.6, "lengths_Å": {"H94–Cl116": 1.31, "Mo113–O95": 2.37, "O93–H94": 3.64, "Mo113–Cl116": 5.39}}, {"state": "the path's end", "is": "a minimum", "energy_eV": -1.59, "lengths_Å": {"H94–Cl116": 1.31, "Mo113–O95": 2.37, "O93–H94": 3.68, "Mo113–Cl116": 4.72}, "bonded_neighbours_Å": {"O93": "Ti82 1.93, Ti79 1.94, Ti83 1.98", "H94": "Cl116 1.31", "O95": "Ti80 2.07, Ti83 2.07, Ti75 2.08, Mo113 2.37", "Mo113": "O114 1.67, O95 2.37, Cl115 2.26, Cl117 2.28, Cl118 2.33", "Cl116": "H94 1.31"}, "bader_charges_e": {"O93": -1.19, "H94": 0.38, "O95": -1.3, "Mo113": 2.22, "Cl116": -0.37}, "moments_muB": {"cell": 1.0, "O93": 0.0, "H94": 0.0, "O95": 0.01, "Mo113": 0.81, "Cl116": 0.0}, "work_function_eV": 5.63, "dipole_e_Å": 0.15}, {"state": "the surface after the step", "is": "a minimum", "lengths_Å": {"Mo113–O95": 2.34}, "bonded_neighbours_Å": {"O93": "Ti79 1.93, Ti82 1.93, Ti83 1.99", "O95": "Ti80 2.07, Ti83 2.07, Ti75 2.09, Mo113 2.34", "Mo113": "O114 1.67, O95 2.34, Cl115 2.26, Cl117 2.29, Cl118 2.33"}, "bader_charges_e": {"O93": -1.2, "O95": -1.3, "Mo113": 2.22}, "moments_muB": {"cell": 1.0, "O93": 0.0, "O95": 0.01, "Mo113": 0.81}, "work_function_eV": 5.46, "dipole_e_Å": 0.23}, {"state": "the leaving gas", "is": "a molecule of HCl", "lengths_Å": {"H94–Cl116": 1.28}, "bonded_neighbours_Å": {"H94": "Cl116 1.28", "Cl116": "H94 1.28"}, "bader_charges_e": {"H94": 0.29, "Cl116": -0.29}, "homo_lumo_gap_eV": {"r²SCAN+rVV10": 7.77}}], "vibrations_at_its_top": {"method": "r²SCAN+rVV10, harmonic, with imaginary wavenumbers written as negative", "moving_atoms": "H3Cl4MoO3", "zero_point_energy_less_the_reactants_eV": -0.11, "wavenumbers_per_cm": [3431, 2860, 2735, 1009, 877, 840, 768, 680, 494, 459, 447, 427, 396, 389, 382, 362, 356, 330, 321, 282, 230, 218, 188, 145, 114, 106, 92, 88, 76, 48, 36, 24, -29]}, "positions_Å": {"the saddle": "Ti75 3.38 11.93 14.25; Ti79 0.84 7.47 14.29; Ti80 0.90 10.40 14.25; Ti82 3.46 5.98 14.33; Ti83 3.45 8.96 14.31; O93 2.56 7.45 15.26; H94 1.74 7.41 17.12; O95 2.58 10.43 15.46; Mo113 2.79 10.57 17.82; O114 3.76 11.90 17.61; Cl115 4.17 8.74 17.83; Cl116 0.98 7.87 18.06; Cl117 2.74 10.45 20.10; Cl118 0.56 11.32 18.02", "the surface after the step": "Ti75 3.38 11.93 14.25; Ti79 0.85 7.47 14.34; Ti80 0.90 10.40 14.24; Ti82 3.46 5.98 14.33; Ti83 3.46 8.97 14.30; O93 2.56 7.45 15.22; O95 2.58 10.44 15.46; Mo113 2.80 10.55 17.79; O114 3.89 11.80 17.57; Cl115 3.63 8.45 17.78; Cl117 2.83 10.51 20.07; Cl118 0.53 11.04 17.99"}, "notes_on_the_results": {"doubts": ["Another proposed path, which might be lower, came to nothing in DFT. The path has a hump, at which no saddle was found."]}}, {"sort": "addition of the face's O–H to its oxo ligand", "equation": "O–H* + MoOCl₄ → O–MoCl₄(OH)*", "reacting_bonds": {"where_the_path's_search_began": "at an O atom bonded to three Ti, with the proton of a neighbour, an OH bonded to three Ti", "bonds_to_form": ["H97–O114", "Mo113–O92"], "bonds_to_break": ["O96–H97"]}, "outcome": "Two saddles were found on the path.", "values": [{"quantity": "barrier, from the bound molecule to the highest saddle", "eV": {"r²SCAN+rVV10": 0.59, "optB88-vdW": 0.69, "rev-vdW-DF2": 0.89, "RPBE": 0.64}, "agreement": "The slab's 3 methods with dispersion span 0.30 eV, or 51% of r²SCAN+rVV10's value."}, {"quantity": "energy of the highest saddle, from the reactants apart", "eV": {"r²SCAN+rVV10": -1.66, "optB88-vdW": -1.31, "rev-vdW-DF2": -0.87, "RPBE": -0.17}, "agreement": "The slab's 3 methods with dispersion agree on the sign, and span 0.79 eV, or 48% of r²SCAN+rVV10's value. RPBE, without dispersion, has the same sign as r²SCAN+rVV10."}, {"quantity": "reaction energy with all the products on the surface, from the reactants apart", "eV": {"r²SCAN+rVV10": -1.72, "optB88-vdW": -1.38, "rev-vdW-DF2": -0.96, "RPBE": -0.23}, "agreement": "The slab's 3 methods with dispersion agree on the sign, and span 0.76 eV, or 44% of r²SCAN+rVV10's value. RPBE, without dispersion, has the same sign as r²SCAN+rVV10."}], "states": [{"state": "saddle 1", "is": "a saddle", "energy_eV": -1.66, "lengths_Å": {"H97–O114": 1.11, "Mo113–O92": 2.8, "O96–H97": 1.3}, "angles_deg": {"O96–H97–O114": 169}, "imaginary_wavenumber_per_cm": 595, "bonded_neighbours_Å": {"O92": "Ti82 1.87, Ti81 2.04, Ti78 2.07", "O96": "Ti80 2.00, Ti84 2.04, Ti81 2.06", "H97": "O114 1.11", "Mo113": "O114 1.77, Cl116 2.26, Cl118 2.32, Cl117 2.39, Cl115 2.58", "O114": "H97 1.11, Mo113 1.77"}, "bader_charges_e": {"O92": -1.25, "O96": -1.29, "H97": 0.66, "Mo113": 1.92, "O114": -1.0, "sum over the atoms from the gas": -1.24}, "moments_muB": {"cell": 0.46, "O92": 0.0, "O96": 0.0, "H97": 0.0, "Mo113": 0.5, "O114": 0.03}, "dipole_e_Å": 0.27, "other_bonds_since_the_reactants": "Ti82–Cl115 and Ti82–Cl117 formed, and N66–Ti82, N69–Ti82 and N70–Ti82 parted"}, {"state": "the path's end", "is": "a minimum", "energy_eV": -1.72, "lengths_Å": {"H97–O114": 0.97, "Mo113–O92": 2.48, "O96–H97": 4.01}, "bonded_neighbours_Å": {"O92": "Ti82 1.88, Ti81 2.09, Ti78 2.14, Mo113 2.48", "O96": "Ti80 1.90, Ti84 1.99, Ti81 1.99", "H97": "O114 0.97", "Mo113": "O114 1.86, O92 2.48, Cl116 2.30, Cl118 2.35, Cl115 2.46, Cl117 2.54", "O114": "H97 0.97, Mo113 1.86"}, "bader_charges_e": {"O92": -1.26, "O96": -1.2, "H97": 0.59, "Mo113": 1.85, "O114": -1.02, "sum over the atoms from the gas": -1.41}, "moments_muB": {"cell": 0.99, "O92": 0.02, "O96": 0.0, "H97": 0.01, "Mo113": 1.04, "O114": 0.0}, "work_function_eV": 5.52, "dipole_e_Å": 0.2, "other_bonds_since_the_reactants": "Ti82–Cl115 and Ti82–Cl117 formed, and N66–Ti82, N69–Ti82 and N70–Ti82 parted"}]}], "rates": {"about": "Rates are by transition-state theory, from each named method's energies on r²SCAN+rVV10's structures, with a value for each temperature. The spread is the range of the methods' logarithms. rev-vdW-DF2 and optB88-vdW are close kin, so their agreement shows little. Gases are ideal, with their translation, rigid rotation, symmetry number and spin. Calculated vibrations are r²SCAN+rVV10's harmonic ones, of the whole molecule and of the surface's light atoms that it engages. A small imaginary one counts as real, and any under 50 cm⁻¹ is raised to that. Estimated vibrations come from a rule of ours, which turns a gas's rigid motions into soft vibrations and is fitted to calculated ones, so their prefactors are only typical ones. On 919 calculated states, most of them outside that fit, it misses the free energy's thermal part by 12% on average (about 13-fold in a rate at 280 °C), and by far more with bulky ligands, so it's shifted to match a like calculated state where there is one. Every site is taken to cover 0.2 nm², to match the calculated one, to ignore its neighbours and to trap each molecule that strikes it while it's empty. Desorption follows from that by detailed balance. “At once” marks a constant over kT/h, about 10¹³ s⁻¹, where this theory fails and no spread is given. A reaction's rate is how fast an unreacted site is converted for good, if that were its only reaction. A product can fall back until its by-product leaves, or until a further step uses it up, which is assumed to take a second. Only the time that a site spends unreacted is counted, so a rate can exceed that step's. The rate includes the wait for a molecule, so it can't exceed the collisions, and methods that all reach that limit may still differ on the barrier. Tunnelling, other conformers and a weakly bound molecule's free gliding are left out, so the spread isn't the whole error. These are single steps on an ideal face, and not rates of growth.", "celsius": [150, 250, 350, 450], "gas_pressure_Pa": 10, "log10_collisions_with_a_site_per_second": [4.2, 4.2, 4.1, 4.1], "the_whole_molecule": {"vibrations": "calculated", "entropy_of_adsorption_J_per_mol_K_at_250_C_and_1_bar": -187, "desorption": {"log10_prefactor_per_second_at_250_C": 17.7, "arrhenius_activation_energy_eV_at_250_C": {"r²SCAN+rVV10": 2.22, "rev-vdW-DF2": 1.74, "optB88-vdW": 1.97}, "log10_rate_constant_per_second": {"r²SCAN+rVV10": [-8.7, -3.7, -0.3, 2.2], "rev-vdW-DF2": [-3.0, 1.0, 3.7, 5.6], "optB88-vdW": [-5.7, -1.2, 1.8, 4.0], "spread": [5.7, 4.7, 4.0, 3.4]}}, "log10_share_of_sites_taken_if_it_did_not_react": {"r²SCAN+rVV10": [0.0, 0.0, 0.0, 0.0], "rev-vdW-DF2": [0.0, 0.0, -0.1, -1.5], "optB88-vdW": [0.0, 0.0, 0.0, -0.2], "spread": [0.0, 0.0, 0.1, 1.5]}}, "reactions": [{"equation": "O–H* + MoOCl₄ → O–MoOCl₃* + HCl", "vibrations": "calculated and estimated", "over_its_transition_state_from_the_bound_molecule": {"log10_prefactor_per_second_at_250_C": 13.4, "arrhenius_activation_energy_eV_at_250_C": {"r²SCAN+rVV10": 0.84, "rev-vdW-DF2": 0.82, "optB88-vdW": 0.79}, "log10_rate_constant_per_second": {"rev-vdW-DF2": [3.7, 5.5, 6.8, 7.7], "optB88-vdW": [4.0, 5.8, 7.0, 7.9]}}, "log10_reverse_rate_constant_per_second": {"rev-vdW-DF2": [9.6, 10.3, 10.7, 11.1], "optB88-vdW": [9.8, 10.4, 10.8, 11.2]}, "desorption_of_its_by_product": {"log10_prefactor_per_second_at_250_C": 15.0, "arrhenius_activation_energy_eV_at_250_C": {"r²SCAN+rVV10": 0.43, "rev-vdW-DF2": 0.41, "optB88-vdW": 0.46}, "log10_rate_constant_per_second": {"r²SCAN+rVV10": [9.8, 10.8, 11.5, 11.9], "rev-vdW-DF2": [11.7, 12.1], "optB88-vdW": [9.4, 10.5, 11.2, 11.7]}}, "log10_chance_that_a_colliding_molecule_reacts_before_it_leaves": {"r²SCAN+rVV10": [0.0, 0.0, 0.0, 0.0], "rev-vdW-DF2": [0.0, 0.0, 0.0, 0.0], "optB88-vdW": [0.0, 0.0, 0.0, 0.0], "spread": [0.0, 0.0, 0.0, 0.0]}, "log10_rate_per_site_per_second_if_it_were_the_only_reaction": {"r²SCAN+rVV10": [3.0, 4.1, 4.1, 4.1], "rev-vdW-DF2": [4.1, 4.1, 4.1], "optB88-vdW": [3.4, 4.1, 4.1, 4.1]}}, {"equation": "O–H* + MoOCl₄ → O–MoCl₄(OH)*", "note": "By r²SCAN+rVV10 at 150 °C its product mostly falls back, so its rate rests on the assumed further step, and would be higher if that is quicker.", "vibrations": "calculated", "over_its_transition_state_from_the_bound_molecule": {"log10_prefactor_per_second_at_250_C": 12.7, "log10_rate_constant_per_second": {"r²SCAN+rVV10": [6.4, 8.4, 9.0], "rev-vdW-DF2": [2.8, 4.7, 6.0, 6.9], "optB88-vdW": [5.2, 6.6, 8.3]}}, "log10_rate_per_site_per_second_if_it_were_the_only_reaction": {"r²SCAN+rVV10": [-6.4, -5.1, -4.3, -3.6], "rev-vdW-DF2": [-9.7, -7.8, -6.6, -7.0], "optB88-vdW": [-7.3, -5.9, -4.9, -4.4], "spread": [3.3, 2.7, 2.3, 3.4]}}]}, "notes_on_the_results": {"doubts": ["The bound molecule is an ion, with a Bader charge of -0.7 e and no bond to the face. Its periodic images repel it, so a lone one would bind more strongly."]}, "run_times": ["placing of the adsorbate's starts, by geometry alone: 2 s on 4 vCPUs (Intel Xeon).", "relaxations with a learned potential, and not DFT, 2 runs (118 atoms): 2 to 23 s each on one shared H100.", "anneals by molecular dynamics, and relaxations with a learned potential, and not DFT, 3 runs (116 to 118 atoms): 52 to 63 s each on one shared H100.", "search for poses with the learned potential PET-MAD-S 1.6.0 and D3 (118 atoms): 759 s on 16 vCPUs (AMD EPYC).", "r²SCAN+rVV10 relaxation, with the learned potential PET-MAD choosing the steps, 13 runs (112 to 118 atoms): 161 to 897 s each on 16 vCPUs (AMD EPYC, Intel Xeon).", "r²SCAN+rVV10 single point, with a search for lower electronic states, 13 runs (112 to 118 atoms): 507 to 2,281 s each on 16 vCPUs (AMD EPYC, Intel Xeon).", "r²SCAN+rVV10 relaxation of a molecule in the DFT code, with the learned potential PET-MAD choosing the steps, 2 runs (2 to 6 atoms): 19 to 36 s each on 8 vCPUs (AMD EPYC, Intel Xeon).", "r²SCAN+rVV10 single point of a molecule in the DFT code, with a search for lower electronic states, 2 runs (2 to 6 atoms): 19 to 23 s each on 8 vCPUs (AMD EPYC).", "search for the step's paths with the learned potential PET-MAD and D3(BJ), 2 runs (118 atoms): 3,078 to 3,875 s each on 16 vCPUs (AMD EPYC, Intel Xeon).", "r²SCAN+rVV10 search for saddles and their ends in the DFT code, with the learned potential PET-MAD choosing the steps, 2 runs (118 atoms): 9,499 to 11,621 s each on 16 vCPUs (AMD EPYC).", "r²SCAN+rVV10 search for saddles and their ends in the DFT code, with the learned potential PET-MAD choosing the steps, 2 runs (118 atoms): 14,148 to 43,017 s each on 32 vCPUs (Intel Xeon).", "r²SCAN+rVV10 single point, with a search for lower electronic states, 12 runs (116 to 118 atoms): 287 to 1,351 s each on 32 vCPUs (AMD EPYC, Intel Xeon).", "rev-vdW-DF2 single point of a molecule in the DFT code, with a search for lower electronic states, 2 runs (2 to 6 atoms): 15 to 56 s each on 8 vCPUs (AMD EPYC, Intel Xeon).", "optB88-vdW single point of a molecule in the DFT code, with a search for lower electronic states, 2 runs (2 to 6 atoms): 16 to 19 s each on 8 vCPUs (AMD EPYC).", "RPBE single point of a molecule in the DFT code, with a search for lower electronic states, 2 runs (2 to 6 atoms): 11 to 34 s each on 8 vCPUs (AMD EPYC, Intel Xeon).", "rev-vdW-DF2 single point, with a search for lower electronic states, 2 runs (112 to 118 atoms): 263 to 1,399 s each on 16 vCPUs (AMD EPYC, Intel Xeon).", "optB88-vdW single point, with a search for lower electronic states, 2 runs (112 to 118 atoms): 258 to 665 s each on 16 vCPUs (AMD EPYC, Intel Xeon).", "RPBE single point, with a search for lower electronic states, 2 runs (112 to 118 atoms): 255 to 1,114 s each on 16 vCPUs (AMD EPYC, Intel Xeon).", "rev-vdW-DF2 single points on 4 structures in the DFT code, with a search for lower electronic states, 2 runs (118 atoms): 1,322 to 3,846 s each on 32 vCPUs (AMD EPYC, Intel Xeon).", "optB88-vdW single points on 4 structures in the DFT code, with a search for lower electronic states, 2 runs (118 atoms): 2,872 to 4,425 s each on 32 vCPUs (Intel Xeon).", "RPBE single points on 4 structures in the DFT code, with a search for lower electronic states, 2 runs (118 atoms): 1,435 to 1,801 s each on 32 vCPUs (Intel Xeon).", "r²SCAN+rVV10 relaxation, with the learned potential PET-MAD choosing the steps, 3 runs (116 to 118 atoms): 392 to 1,016 s each on 32 vCPUs (AMD EPYC, Intel Xeon).", "r²SCAN+rVV10 force constants by finite differences in the DFT code, 6 runs (112 to 118 atoms): 918 to 3,202 s each on 16 vCPUs (AMD EPYC, Intel Xeon).", "r²SCAN+rVV10 force constants by finite differences in the DFT code (6 atoms): 155 s on 8 vCPUs (AMD EPYC).", "r²SCAN+rVV10 force constants by finite differences in the DFT code, 4 runs (118 atoms): 3,010 to 11,283 s each on 32 vCPUs (AMD EPYC, Intel Xeon).", "rev-vdW-DF2 single point, with a search for lower electronic states (118 atoms): 286 s on 32 vCPUs (Intel Xeon).", "optB88-vdW single point, with a search for lower electronic states (118 atoms): 214 s on 32 vCPUs (AMD EPYC).", "RPBE single point, with a search for lower electronic states (118 atoms): 291 s on 32 vCPUs (AMD EPYC)."]}